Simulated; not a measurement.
{"material": "Os(0001) on NiGe(011) (MnP structure)", "family": "metal films on silicides and a germanide", "design": {"metal": "Os(0001)", "substrate": "NiGe(011)"}, "interface": "Os(0001) on NiGe(011) (MnP structure)", "metal_structure": "hcp", "model": "A clean film on a clean face, at 0 K. It is strained to a common cell with at least six of its atoms to a layer, and never to a smaller one or a multiple of that, even where the two lattices match, so it usually meets the face at many different sites. The work of adhesion is the work to part them, or twice the metal's surface energy if that is less. The contact angle follows from it by the Young–Dupré equation.", "method": "r²SCAN+rVV10 with PAW at 450 eV, in the DFT code. The learned potential PET-MAD searched for the face's reconstruction and the film's placing, and DFT relaxed the lowest that it found, with the ceramic's lower half held and the film's outer layers rigid. There is no dipole correction. Each material's crystal and surface energy, and an insulator's band edges, were calculated once beforehand, and aren't among this design's timed runs.", "check_against_measurements": {"summary": "No measurement of wetting was found for these crystals, so the values are unchecked. On insulating oxides and halides, the same method's changes were 0.73 J/m² off, against 0.84 for predicting none.", "properties": {}}, "known_limit": "The work to part is the strained film's, while the metal's surface energy is the unstrained one. The contact angle, the cap on the work of adhesion and any interface energy therefore mix the two, and may be biased where the strain changes the film's area by over 5%, as it does in this cell. The size of that bias wasn't calculated.", "work_of_adhesion_J_per_m2": 3.02, "work_to_part_J_per_m2": 3.02, "work_to_part_before_sides_relax_J_per_m2": 3.67, "work_to_part_by_PET_MAD_J_per_m2": 2.19, "given_back_as_sides_relax_J_per_m2": {"film": 0.08, "ceramic": 0.57}, "contact_angle_degrees": 100, "metal_surface_energy_J_per_m2": 3.64, "ceramic_surface_energy_mean_of_both_faces_J_per_m2": 1.6, "first_layer_above_highest_ceramic_atom_angstrom": 2.04, "first_layer_to_nearest_ceramic_atom": {"Os–Ge": {"least_angstrom": 2.38, "mean_angstrom": 2.73, "film_atoms": 12, "film_atoms_near_the_least": 7, "near_means_within_angstrom": 0.35}, "Os–Ni": {"least_angstrom": 2.59, "mean_angstrom": 2.83, "film_atoms": 12, "film_atoms_near_the_least": 10, "near_means_within_angstrom": 0.35}}, "in_the_top_angstrom_of_a_cell_of_the_bare_face": "2 Ge and 2 Ni", "area_angstrom2": 71.3, "film_principal_strains": [-0.0293, -0.052], "angle_as_laid_between_film_shortest_in_plane_bond_and_face_shortest_repeat_degrees": 0.0, "k_mesh": [5, 2, 1], "crystals": ["NiGe is indexed in Pnma, with a = 5.301 Å, b = 3.433 Å, c = 5.782 Å, as DFT relaxed it. It started from the Crystallography Open Database's entry 9008935, which PET-MAD relaxed first."], "structure_relaxed_by_PET_MAD": {"cell_angstrom": [[5.301, 0.0, 0.0], [0.0, 13.449, 0.0], [0.0, 0.0, 27.221]], "elements": ["Ge", "Ge", "Ge", "Ge", "Ni", "Ni", "Ni", "Ni", "Ni", "Ni", "Ni", "Ni", "Ge", "Ge", "Ge", "Ge", "Ge", "Ge", "Ge", "Ge", "Ni", "Ni", "Ni", "Ni", "Ni", "Ni", "Ni", "Ni", "Ge", "Ge", "Ge", "Ge", "Ge", "Ge", "Ge", "Ge", "Ni", "Ni", "Ni", "Ni", "Ni", "Ni", "Ni", "Ni", "Ge", "Ge", "Ge", "Ge", "Os", "Os", "Os", "Os", "Os", "Os", "Os", "Os", "Os", "Os", "Os", "Os", "Os", "Os", "Os", "Os", "Os", "Os", "Os", "Os", "Os", "Os", "Os", "Os", "Os", "Os", "Os", "Os", "Os", "Os", "Os", "Os", "Os", "Os", "Os", "Os", "Os", "Os", "Os", "Os", "Os", "Os", "Os", "Os", "Os", "Os", "Os", "Os"], "positions_angstrom": [[4.358, 6.198, 5.501], [4.358, 12.922, 5.501], [3.594, 2.836, 5.5], [3.594, 9.56, 5.5], [5.272, 1.479, 6.398], [5.272, 8.204, 6.398], [2.68, 4.841, 6.398], [2.68, 11.566, 6.398], [5.226, 4.187, 6.594], [5.226, 10.911, 6.594], [2.724, 0.824, 6.593], [2.724, 7.549, 6.593], [1.0, 6.178, 7.316], [1.0, 12.902, 7.316], [1.65, 2.815, 7.316], [1.65, 9.54, 7.316], [4.265, 1.02, 8.42], [4.265, 7.744, 8.42], [3.685, 4.382, 8.421], [3.685, 11.106, 8.421], [0.029, 2.991, 9.187], [0.029, 9.715, 9.187], [2.622, 6.353, 9.187], [2.622, 13.078, 9.187], [5.305, 5.798, 9.438], [5.28, 12.542, 9.479], [2.656, 2.419, 9.53], [2.669, 9.183, 9.516], [1.029, 1.011, 10.435], [1.02, 7.757, 10.287], [1.599, 4.386, 10.323], [1.566, 11.128, 10.41], [4.289, 2.736, 11.37], [4.275, 9.545, 11.352], [3.783, 5.986, 11.266], [3.78, 12.81, 11.406], [-0.217, 4.918, 12.956], [-0.187, 11.34, 12.766], [2.605, 1.375, 12.282], [2.654, 8.07, 12.017], [-0.16, 0.806, 12.732], [-0.091, 7.394, 12.375], [2.711, 4.113, 12.374], [2.615, 10.794, 12.526], [0.946, 2.874, 13.117], [0.953, 9.251, 13.067], [1.871, 6.181, 12.994], [1.601, 12.831, 13.021], [3.775, 10.377, 15.127], [6.414, 10.412, 15.195], [5.082, 12.616, 15.126], [3.753, 14.845, 15.133], [7.782, 12.602, 15.259], [6.418, 14.824, 15.16], [5.041, 17.095, 15.212], [3.748, 19.325, 15.128], [7.759, 17.086, 15.164], [6.35, 19.314, 15.224], [5.074, 21.572, 15.139], [7.759, 21.58, 15.128], [5.089, 9.627, 17.301], [7.745, 9.631, 17.302], [6.408, 11.887, 17.353], [5.079, 14.12, 17.316], [3.79, 11.86, 17.359], [7.744, 14.12, 17.34], [6.409, 16.352, 17.313], [5.056, 18.596, 17.376], [3.743, 16.348, 17.338], [7.727, 18.597, 17.31], [6.411, 20.848, 17.294], [3.753, 20.841, 17.312], [3.757, 10.372, 19.566], [6.407, 10.372, 19.566], [5.082, 12.614, 19.566], [3.757, 14.855, 19.566], [7.732, 12.614, 19.566], [6.407, 14.855, 19.566], [5.082, 17.097, 19.566], [3.757, 19.338, 19.566], [7.732, 17.097, 19.566], [6.407, 19.338, 19.566], [5.082, 21.58, 19.566], [7.732, 21.58, 19.566], [5.082, 9.625, 21.721], [7.733, 9.625, 21.721], [6.407, 11.867, 21.721], [5.082, 14.108, 21.721], [3.757, 11.867, 21.721], [7.733, 14.108, 21.721], [6.407, 16.35, 21.721], [5.082, 18.591, 21.721], [3.757, 16.35, 21.721], [7.733, 18.591, 21.721], [6.407, 20.832, 21.721], [3.757, 20.832, 21.721]]}, "structure_relaxed_by_DFT": {"cell_angstrom": [[5.301, 0.0, 0.0], [0.0, 13.449, 0.0], [0.0, 0.0, 27.221]], "elements": ["Ge", "Ge", "Ge", "Ge", "Ni", "Ni", "Ni", "Ni", "Ni", "Ni", "Ni", "Ni", "Ge", "Ge", "Ge", "Ge", "Ge", "Ge", "Ge", "Ge", "Ni", "Ni", "Ni", "Ni", "Ni", "Ni", "Ni", "Ni", "Ge", "Ge", "Ge", "Ge", "Ge", "Ge", "Ge", "Ge", "Ni", "Ni", "Ni", "Ni", "Ni", "Ni", "Ni", "Ni", "Ge", "Ge", "Ge", "Ge", "Os", "Os", "Os", "Os", "Os", "Os", "Os", "Os", "Os", "Os", "Os", "Os", "Os", "Os", "Os", "Os", "Os", "Os", "Os", "Os", "Os", "Os", "Os", "Os", "Os", "Os", "Os", "Os", "Os", "Os", "Os", "Os", "Os", "Os", "Os", "Os", "Os", "Os", "Os", "Os", "Os", "Os", "Os", "Os", "Os", "Os", "Os", "Os"], "positions_angstrom": [[4.358, 6.198, 5.501], [4.358, 12.922, 5.501], [3.594, 2.836, 5.5], [3.594, 9.56, 5.5], [5.272, 1.479, 6.398], [5.272, 8.204, 6.398], [2.68, 4.841, 6.398], [2.68, 11.566, 6.398], [5.226, 4.187, 6.594], [5.226, 10.911, 6.594], [2.724, 0.824, 6.593], [2.724, 7.549, 6.593], [1.0, 6.178, 7.316], [1.0, 12.902, 7.316], [1.65, 2.815, 7.316], [1.65, 9.54, 7.316], [4.265, 1.02, 8.42], [4.265, 7.744, 8.42], [3.685, 4.382, 8.421], [3.685, 11.106, 8.421], [0.029, 2.991, 9.187], [0.029, 9.715, 9.187], [2.622, 6.353, 9.187], [2.622, 13.078, 9.187], [5.316, 5.777, 9.424], [5.281, 12.543, 9.476], [2.654, 2.417, 9.507], [2.666, 9.185, 9.513], [1.04, 1.012, 10.446], [0.999, 7.757, 10.282], [1.611, 4.379, 10.345], [1.568, 11.126, 10.41], [4.292, 2.718, 11.343], [4.297, 9.53, 11.345], [3.77, 5.973, 11.233], [3.763, 12.789, 11.413], [-0.176, 4.92, 12.909], [-0.194, 11.286, 12.768], [2.619, 1.374, 12.312], [2.674, 8.057, 11.952], [-0.183, 0.816, 12.713], [-0.105, 7.366, 12.359], [2.765, 4.103, 12.389], [2.615, 10.786, 12.531], [0.954, 2.885, 13.078], [0.992, 9.197, 13.05], [1.93, 6.199, 13.005], [1.566, 12.82, 13.001], [3.777, 10.371, 15.068], [6.41, 10.393, 15.16], [5.071, 12.612, 15.085], [3.766, 14.835, 15.061], [7.775, 12.596, 15.207], [6.416, 14.817, 15.113], [5.051, 17.097, 15.163], [3.752, 19.32, 15.044], [7.755, 17.074, 15.111], [6.355, 19.314, 15.192], [5.064, 21.574, 15.088], [7.76, 21.574, 15.092], [5.084, 9.618, 17.274], [7.751, 9.622, 17.273], [6.412, 11.874, 17.312], [5.08, 14.111, 17.288], [3.783, 11.852, 17.311], [7.75, 14.11, 17.292], [6.406, 16.344, 17.278], [5.065, 18.585, 17.34], [3.744, 16.339, 17.294], [7.737, 18.589, 17.266], [6.404, 20.837, 17.273], [3.757, 20.827, 17.282], [3.759, 10.364, 19.483], [6.41, 10.364, 19.483], [5.084, 12.606, 19.483], [3.759, 14.847, 19.483], [7.735, 12.606, 19.483], [6.41, 14.847, 19.483], [5.084, 17.089, 19.483], [3.759, 19.33, 19.483], [7.735, 17.089, 19.483], [6.41, 19.33, 19.483], [5.084, 21.572, 19.483], [7.735, 21.572, 19.483], [5.084, 9.617, 21.639], [7.735, 9.617, 21.639], [6.41, 11.859, 21.639], [5.084, 14.1, 21.639], [3.759, 11.859, 21.639], [7.735, 14.1, 21.639], [6.41, 16.342, 21.639], [5.084, 18.583, 21.639], [3.759, 16.342, 21.639], [7.735, 18.583, 21.639], [6.41, 20.824, 21.639], [3.759, 20.824, 21.639]]}, "run_times": ["search of a film's placings with PET-MAD (96 atoms): 128 s on 16 vCPUs (AMD EPYC).", "r²SCAN+rVV10 relaxation of a slab, 5 runs (48 to 96 atoms): 44 to 392 s each on 16 vCPUs (AMD EPYC, Intel Xeon)."]}